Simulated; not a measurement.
{"formula": "AgC12N2H8Cl", "space_group": "C2", "property": "band gap under pressure", "method": {"name": "r²SCAN+rVV10, from cells of slightly less and more volume with the shape and atoms relaxed, at 0 K", "program": "dft", "known_error": "In our tests of r²SCAN on nine mostly stiff crystals without moments, the gap's dE/d ln V was on average 1.0 eV from the measured one and its dE/dP 7 meV per GPa, though a soft crystal's error per GPa can be many times that."}, "notes": ["Its molecules, chains or layers are only weakly bound to one another, so the modulus, and any slope per GPa, is rough.", "The remaining notes are on the crystal's structure and ground state.", "r²SCAN+rVV10 puts Cu's and Ag's filled d levels too high, so such a compound's gap is typically 0.6 to 1.1 eV too narrow, and can close."], "values": {"gap_slope_with_pressure_meV_per_GPa": -85.3, "gap_slope_with_log_volume_eV": 1.39, "least_direct_gap_slope_with_log_volume_eV": 1.23, "hydrostatic_bulk_modulus_GPa": 16.3}, "structure": {"cell": {"a": 12.136, "b": 10.078, "c": 4.309, "beta": 108.64}, "sites": [["Ag", "2a", 0, 0.0021, 0], ["C", "4c", 0.0444, 0.4481, 0.9359], ["C", "4c", 0.0478, 0.6923, 0.9346], ["C", "4c", 0.093, 0.5696, 0.8697], ["C", "4c", 0.1775, 0.8098, 0.7527], ["C", "4c", 0.1861, 0.5736, 0.7424], ["C", "4c", 0.2284, 0.6941, 0.6807], ["N", "4c", 0.0918, 0.8095, 0.8802], ["H", "4c", 0.0784, 0.355, 0.8783], ["H", "4c", 0.2078, 0.9071, 0.7074], ["H", "4c", 0.1999, 0.1998, 0.4181], ["H", "4c", 0.2235, 0.4812, 0.6939], ["Cl", "2b", 0, 0.1342, 0.5]], "relaxed_in": "r²SCAN+rVV10", "starting_structure": "a measured one from the Crystallography Open Database"}, "ground_state": {"method": "r²SCAN+rVV10", "program": "dft", "energy_above_hull_meV_per_atom": 221, "band_gap_eV": 1.56, "magnetic_order": "none"}, "notes_on_the_results": {"notes": ["With 2% less and more volume (steps of 0.02 in ln V), and the shape and atoms relaxed, the pressure changes by +0.35 and −0.30 GPa, which is a bulk modulus of 16.3 GPa. Each 1% of volume changes a by 0.41%, b by 0.25% and c by 0.15%, and the angles too.", "The r²SCAN+rVV10 gap changes by −29 meV when squeezed and by +27 meV when stretched, so dE/d ln V is 1.39 eV and dE/dP is −85.3 meV per GPa.", "The least direct gap changes by −26 meV when squeezed and by +24 meV when stretched, so its dE/d ln V is 1.23 eV and its dE/dP is −75.4 meV per GPa.", "The remaining notes are on the crystal's structure and ground state.", "Its volume ends 6% smaller than in the measured structure from which it began. The calculation leaves out thermal and zero-point expansion."]}, "run_times": {"this_property": ["r²SCAN+rVV10 relaxation in a fixed cell, 9 runs (24 atoms, 160 k-points): from 18 s (1 step) to 39 s (7 steps) on 16 vCPUs (AMD EPYC), summing to 4.0 min.", "r²SCAN+rVV10 single point with band energies, 3 runs (24 atoms, 36 k-points, bands at 62 k-points): 9 to 10 s each on 16 vCPUs (AMD EPYC), summing to 29 s.", "Together these used 71 vCPU-minutes."]}}